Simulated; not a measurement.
{"formula": "Cu3MnS4", "space_group": "P-43m", "property": "band gap and magnetic moments under pressure", "method": {"name": "r²SCAN, from cells of slightly less and more volume with the shape and atoms relaxed, at 0 K", "program": "dft", "known_error": "In our tests of r²SCAN on nine mostly stiff crystals without moments, the gap's dE/d ln V was on average 1.0 eV from the measured one and its dE/dP 7 meV per GPa, though a soft crystal's error per GPa can be many times that, and those tests say nothing of a magnet's slopes."}, "notes": ["The remaining notes are on the crystal's structure and ground state.", "r²SCAN can choose the wrong magnetic order, or give one to a crystal that really has none."], "caution": "The crystal's structure or ground state is in some doubt; see the notes after the results.", "values": {"gap_slope_with_pressure_meV_per_GPa": -67.2, "gap_slope_with_log_volume_eV": 2.98, "least_direct_gap_slope_with_log_volume_eV": 2.82, "log_moment_slope_with_log_volume": 0.07, "hydrostatic_bulk_modulus_GPa": 44.4}, "structure": {"cell": {"a": 5.402}, "sites": [["Cu", "3c", 0, 0.5, 0.5], ["Mn", "1b", 0.5, 0.5, 0.5], ["S", "4e", 0.2673, 0.2673, 0.2673]], "relaxed_in": "r²SCAN", "starting_structure": "a calculated one, made by putting other elements into a structure from the Materials Project or the Crystallography Open Database and relaxing it with the learned potential PET-OMat"}, "ground_state": {"method": "r²SCAN", "program": "dft", "energy_above_hull_meV_per_atom": 38, "band_gap_eV": 0.32, "magnetic_order": "antiferromagnetic"}, "notes_on_the_results": {"notes": ["With 1% less and more volume (steps of 0.01 in ln V), and the shape and atoms relaxed, in the same magnetic order, the pressure changes by +0.45 and −0.43 GPa, which is a bulk modulus of 44.4 GPa.", "The r²SCAN gap changes by −30 meV when squeezed and by +30 meV when stretched, so dE/d ln V is 2.98 eV and dE/dP is −67.2 meV per GPa.", "The least direct gap changes by −28 meV when squeezed and by +28 meV when stretched, so its dE/d ln V is 2.82 eV and its dE/dP is −63.6 meV per GPa.", "The integral of the spin density's size, which is 0.40 μB per atom, changes by −0.07% when squeezed and by +0.07% when stretched, so d ln m/d ln V is 0.07.", "The remaining notes are on the crystal's structure and ground state.", "Another structure of this formula, one built by analogy in space group I-42m, lies 23 meV per atom below the crystal.", "Without a U, the gap in r²SCAN of a compound with moments on an open d shell can be several times too narrow."]}, "run_times": {"this_property": ["r²SCAN relaxation in a fixed cell, 5 runs (16 atoms, 128 k-points, spin-polarised): from 18 s to 60 s (both of those: 3 steps) on 16 vCPUs, summing to 3.5 min.", "r²SCAN single point with band energies, 3 runs (16 atoms, 128 k-points, bands at 16 k-points, spin-polarised): 21 to 34 s each on 16 vCPUs (Intel Xeon), summing to 80 s.", "Together these used 77 vCPU-minutes."]}}